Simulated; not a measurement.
{"formula": "ZnNiPdF6", "space_group": "P-31c", "property": "surface energy and band edges", "of": {"face": "(1 0 -1 0)", "termination": "ZnF2 (out of ZnNiF4), with NiF2 (out of ZnNiF4) at 1.42 Å and Pd2F4 at 2.96 Å beneath it as cut"}, "method": {"name": "r²SCAN+U (U = 2.4 eV on Ni) on a slab, with HSE06 for the band edges that are marked so", "program": "dft", "known_error": "Magnets with a gap are untested, and on ten faces of other crystals ionisation energies were on average 0.8 eV too low in r²SCAN and 0.4 eV off in HSE06, and up to 1.7 and 1.1 too low. No slab in those tests had a U."}, "notes": ["The slab was started in the crystal's magnetic order, and no other was tried at the face.", "The band edges are the crystal's own, and leave out the face's states in the gap.", "The moments are sizes, for each element's outermost atoms, however deep those lie. Each is within a sphere whose radius is about 0.4 of its atom's shortest bond, so a change in that bond at the face changes the value by that alone.", "The cut isn't flat, but goes round some atoms.", "The cut breaks 8.3 Pd–F (2.19 Å) and 8.3 Zn–F (2.03 Å) bonds per nm², for the two new faces together.", "With a U, the d or f electrons at a face may have several states, and no other was sought.", "The slab is bare and stoichiometric. A learned potential (PET-OMat) chose its cut and starting positions, from which r²SCAN+U relaxed it, with its middle held. A reconstruction may have been missed.", "The remaining notes are on the crystal's structure and ground state.", "r²SCAN+U can choose the wrong magnetic order, or give one to a crystal that really has none."], "caution": "The crystal's structure or ground state is in some doubt; see the notes after the results.", "structure": {"cell": {"a": 5.217, "c": 9.224}, "sites": [["Zn", "2c", "1/3", "2/3", 0.25], ["Ni", "2d", "2/3", "1/3", 0.25], ["Pd", "2b", 0, 0, 0], ["F", "12i", 0.004, 0.3498, 0.6336]], "relaxed_in": "r²SCAN+U (U = 2.4 eV on Ni)", "starting_structure": "a calculated one from the Alexandria database", "slab": {"atoms": 90, "thickness_A": 22.6, "surface_cell": {"a": 5.22, "b": 9.22, "gamma": 90.0}}}, "values": {"surface_energy_J_per_m2": 0.98, "ionisation_energy_eV": 6.53, "electron_affinity_eV": 4.51, "ionisation_energy_hse06_eV": 7.46, "electron_affinity_hse06_eV": 3.78, "gap_at_face_eV": 1.2, "filled_surface_states_above_valence_top_eV": 0.22, "empty_surface_states_below_conduction_bottom_eV": 0.61, "tensile_surface_stress_averaged_over_directions_N_per_m": 0.8, "outer_atoms_move_out_from_slab_middle_A": {"F": -0.04, "Zn": -0.34}, "moment_within_spheres_of_topmost_atoms_μB": {"Ni": 1.74, "Pd": 0.0}, "their_moment_within_spheres_in_the_crystal_μB": {"Ni": 1.73, "Pd": 1.44}}, "ground_state": {"method": "r²SCAN+U", "program": "dft", "energy_above_hull_meV_per_atom": 18, "magnetic_order": "ferrimagnetic"}, "notes_on_the_results": {"notes": ["Another cut of this face gives 0.91 J/m².", "The remaining notes are on the crystal's structure and ground state.", "The crystal has moments on Pd, which has no U, and in our tests on such compounds the gap in r²SCAN+U was typically a third of HSE06's."]}, "run_times": {"this_property": ["The learned potential PET-OMat, first guess at the structure, which DFT may not use (18 atoms): 10 s on 4 vCPUs (AMD EPYC).", "The learned potential PET-OMat, screening and relaxations of candidate slabs, 4 runs: from 54 s (at most 96 atoms, 1 face) to 6.1 min (at most 96 atoms, 11 faces) on 16 vCPUs, summing to 11 min.", "r²SCAN+U relaxation in a fixed cell, 8 runs (spin-polarised, cell with vacuum): from 49 s (54 atoms, 8 k-points, 6 steps) to 4.6 min (90 atoms, 15 k-points, 6 steps) on 16 vCPUs (AMD EPYC), summing to 14 min.", "r²SCAN+U single point, 14 runs (spin-polarised): from 25 s (54 atoms, 6 k-points, cell with vacuum) to 3.6 min (90 atoms, 18 k-points, cell with vacuum) on 16 vCPUs, summing to 20 min.", "r²SCAN+U single point, 3 runs (18 atoms, spin-polarised): from 54 s (72 k-points) to 3.0 min (162 k-points) on 4 vCPUs (Intel Xeon), summing to 4.8 min.", "r²SCAN+U single point with band energies, 4 runs (bands at 22 k-points, spin-polarised, cell with vacuum): from 3.1 min (90 atoms, 12 k-points) to 4.8 min (90 atoms, 18 k-points) on 16 vCPUs, summing to 15 min.", "r²SCAN+U single point with band energies (18 atoms, 48 k-points, bands at 1 k-point, spin-polarised): 18 s on 4 vCPUs (Intel Xeon).", "HSE06 single point with band energies (18 atoms, 48 k-points, bands at 2 k-points, spin-polarised): 81 s on 16 vCPUs (Intel Xeon).", "HSE06 single point (72 atoms, 8 k-points, spin-polarised, cell with vacuum): 14 min on 32 vCPUs (Intel Xeon).", "HSE06 single point, 3 runs (54 atoms, spin-polarised, cell with vacuum): from 3.1 min (6 k-points) to 13 min (8 k-points) on 16 vCPUs, summing to 22 min.", "Together these used 31 vCPU-hours.", "These runs were for 4 cuts of its faces together."]}}